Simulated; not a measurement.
{"series": "Core levels after a step on bare Pt(111): MoL₆ dissociates at its bond to L", "what_changes": "the ligand L", "about": "These values are gathered from the members' own records, and the series may have further members that aren't given here. A pair of members is compared in the methods that have both. The methods disagree on it if two put it in opposite orders, each by more than any stated margin, and it's otherwise too close to tell if one is within that margin. Signs are counted likewise. A percentage is null where the mean size is within the margin. Agreement between methods doesn't show that they're right.", "quantities": [{"quantity": "Mo 3d5/2 binding energy from the Fermi level, in eV", "methods_and_checks": ["Plane-wave PAW DFT in VASP 6.6.1, as the difference of total energies with and without a core hole, corrected on a surface for the hole's periodic images. Each functional takes the same structure, which r²SCAN+rVV10 in our DFT code relaxed, mostly from a learned potential's proposal. Each element's binding energies are tied to one measured line, so the functionals' agreement on their size shows little, and it's their changes between members that test them. The runs have a frozen core, and on our test molecules r²SCAN's 2p shifts of Al, Si, P and S were on average 6 to 7% larger than all-electron PySCF's, by up to 0.6 eV, and some metals' were off by as large a share or more. A small shift whose initial- and final-state parts nearly cancel can be off by a larger one. A member with unlike atoms of an element gives the sort that its note names. Unless the quantity names an element, that atom can be of another element from one member to the next, as the one that binds comes first. Outside metals each face has its own zero, its vacuum level, so a change of binding energy between faces includes that of their potentials, and spectra wouldn't show it as it stands. Members can differ in their site and coverage, and their own records have the known errors."], "members": [{"member": "CO", "note": "", "r²SCAN": 227.68, "RPBE": 227.68, "PBEsol": 227.63}, {"member": "F", "note": "3d5/2 of Mo in F5Mo, bonded to 5 F, and to Pt of the surface; its own record has a doubt; its sort is unchecked against measurements", "r²SCAN": 231.28, "RPBE": 231.02, "PBEsol": 230.99}], "agreement": {"margin": 0.1, "all methods": {"on_each_member's_sign": {"agree": 2, "disagree": 0}, "on_each_pair's_order": {"agree": 1, "disagree": 0}}, "RPBE against r²SCAN": {"on_each_member's_sign": {"agree": 2, "disagree": 0}, "on_each_pair's_order": {"agree": 1, "disagree": 0}, "mean_difference": -0.13, "mean_absolute_difference_as_percent_of_the_mean_size": 0.1, "mean_absolute_difference_in_changes_between_members_as_percent_of_their_mean_size": 7.2}, "PBEsol against r²SCAN": {"on_each_member's_sign": {"agree": 2, "disagree": 0}, "on_each_pair's_order": {"agree": 1, "disagree": 0}, "mean_difference": -0.17, "mean_absolute_difference_as_percent_of_the_mean_size": 0.1, "mean_absolute_difference_in_changes_between_members_as_percent_of_their_mean_size": 6.7}}}, {"quantity": "shift from the substrate's own line, of a surface atom that the species has changed, in eV", "methods_and_checks": ["Plane-wave PAW DFT in VASP 6.6.1, as the difference of total energies with and without a core hole, corrected on a surface for the hole's periodic images. Each functional takes the same structure, which r²SCAN+rVV10 in our DFT code relaxed, mostly from a learned potential's proposal. Each element's binding energies are tied to one measured line, so the functionals' agreement on their size shows little, and it's their changes between members that test them. The runs have a frozen core, and on our test molecules r²SCAN's 2p shifts of Al, Si, P and S were on average 6 to 7% larger than all-electron PySCF's, by up to 0.6 eV, and some metals' were off by as large a share or more. A small shift whose initial- and final-state parts nearly cancel can be off by a larger one. A member with unlike atoms of an element gives the sort that its note names. Unless the quantity names an element, that atom can be of another element from one member to the next, as the one that binds comes first. Outside metals each face has its own zero, its vacuum level, so a change of binding energy between faces includes that of their potentials, and spectra wouldn't show it as it stands. Members can differ in their site and coverage, and their own records have the known errors."], "members": [{"member": "CO", "note": "4f7/2 of surface Pt bonded to 9 Pt, and to C of the species; its own record has a doubt; its sort is unchecked against measurements", "r²SCAN": 0.12, "RPBE": 0.08, "PBEsol": 0.07}, {"member": "F", "note": "4f7/2 of surface Pt bonded to 9 Pt, and to F of the species; its own record has a doubt; its sort is unchecked against measurements", "r²SCAN": 0.45, "RPBE": 0.37, "PBEsol": 0.37}], "agreement": {"margin": 0.1, "all methods": {"on_each_member's_sign": {"agree": 1, "disagree": 0, "too_close_to_tell": 1}, "on_each_pair's_order": {"agree": 1, "disagree": 0}}, "RPBE against r²SCAN": {"on_each_member's_sign": {"agree": 1, "disagree": 0, "too_close_to_tell": 1}, "on_each_pair's_order": {"agree": 1, "disagree": 0}, "mean_difference": -0.06, "mean_absolute_difference_as_percent_of_the_mean_size": 21.1, "mean_absolute_difference_in_changes_between_members_as_percent_of_their_mean_size": 12.1}, "PBEsol against r²SCAN": {"on_each_member's_sign": {"agree": 1, "disagree": 0, "too_close_to_tell": 1}, "on_each_pair's_order": {"agree": 1, "disagree": 0}, "mean_difference": -0.065, "mean_absolute_difference_as_percent_of_the_mean_size": 22.8, "mean_absolute_difference_in_changes_between_members_as_percent_of_their_mean_size": 9.1}}}]}